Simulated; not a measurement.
{"formula": "Tl2PdCl4", "space_group": "P4/mmm", "property": "band gap under pressure", "method": {"name": "r²SCAN+rVV10, from cells of slightly less and more volume with the shape and atoms relaxed, at 0 K", "program": "dft", "known_error": "In our tests of r²SCAN on nine mostly stiff crystals without moments, the gap's dE/d ln V was on average 1.0 eV from the measured one and its dE/dP 7 meV per GPa, though a soft crystal's error per GPa can be many times that."}, "notes": ["The slopes leave out spin–orbit coupling, which can change them."], "caution": "The crystal's structure or ground state is in some doubt; see the notes after the results.", "structure": {"cell": {"a": 7.081, "c": 4.136}, "sites": [["Tl", "2e", 0, 0.5, 0.5], ["Pd", "1a", 0, 0, 0], ["Cl", "4j", 0.2312, 0.2312, 0]], "relaxed_in": "r²SCAN+rVV10", "starting_structure": "a measured one from the Crystallography Open Database"}, "values": {"gap_slope_with_pressure_meV_per_GPa": -228, "gap_slope_with_log_volume_eV": 4.45, "least_direct_gap_slope_with_log_volume_eV": 2.23, "hydrostatic_bulk_modulus_GPa": 19.5}, "ground_state": {"method": "r²SCAN+rVV10", "program": "dft", "energy_above_hull_meV_per_atom": 11, "band_gap_eV": 0.92, "band_gap_with_spin_orbit_eV": 0.91, "magnetic_order": "none"}, "notes_on_the_results": {"notes": ["With 2% less and more volume (steps of 0.02 in ln V), and the shape and atoms relaxed, the pressure changes by +0.41 and −0.37 GPa, which is a bulk modulus of 19.5 GPa. Each 1% of volume changes a by 0.38% and c by 0.25%.", "The r²SCAN+rVV10 gap changes by −91 meV when squeezed and by +87 meV when stretched, so dE/d ln V is 4.45 eV and dE/dP is −228.3 meV per GPa.", "The least direct gap changes by −47 meV when squeezed and by +42 meV when stretched, so its dE/d ln V is 2.23 eV and its dE/dP is −114.1 meV per GPa.", "The remaining notes are on the crystal's structure and ground state.", "Its volume ends 6% smaller than in the measured structure from which it began, which is beyond the usual error.", "In our tests on compounds of Rh, Ir, Pd, Pt or Au with oxygen or a halogen, so narrow a gap in r²SCAN+rVV10 was typically 45 to 65% narrower than HSE06's, which may itself be too wide."]}, "run_times": {"this_property": ["r²SCAN+rVV10 relaxation in a fixed cell, 5 runs (7 atoms, 180 k-points): from 5 s to 9 s (both of those: 1 step) on 16 vCPUs (AMD EPYC), summing to 33 s.", "r²SCAN+rVV10 single point with band energies, 3 runs (7 atoms, bands at 28 k-points): from 18 s (48 k-points) to 22 s (108 k-points) on 4 vCPUs (Intel Xeon), summing to 60 s.", "Together these used 13 vCPU-minutes."]}}